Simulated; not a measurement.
{"formula": "Ba3InAlGe2", "space_group": "Imm2", "property": "optical response and colour of a metal", "method": {"name": "r²SCAN", "program": "dft", "known_error": "In our tests on 21 metals, its reflectance near 633 nm missed the measured one by 4 percentage points in the median, but by 19 to 28 in copper, TiN and AuAl₂, and in an earlier test by 38 in VN."}, "notes": ["The spectrum is that of independent particles, without local fields or spin–orbit coupling. The free electrons' damping isn't calculated, but taken as 0.1 eV. The transitions between bands are smeared by 0.1 eV, and their lifetimes, which would smooth peaks and dips, are left out.", "A reflectance is a flat surface's at normal incidence, and the colour is that of its mirror reflection in daylight. They and ε are means over polarisations. The film is free-standing and has that mean ε, and the sunlight is AM1.5G. The sphere is far smaller than the wavelength, and a value for a range is a mean over photon energy.", "The lowest plasmon is taken as the first energy at which ε₁ rises through zero with an ε₂ under 2, or under 5 if that zero is sharp. The strongest peak of energy loss can lie far higher. Over 8 eV ε₁ often grazes zero, so the plasmon can be many eV wide, and another zero could have counted. Its energy hasn't been tested against measurement."], "structure": {"cell": {"a": 4.43, "b": 5.176, "c": 20.357}, "sites": [["Ba", "2a", 0, 0, 0], ["Ba", "2a", 0, 0, 0.369], ["Ba", "2b", 0, 0.5, 0.6824], ["In", "2b", 0, 0.5, 0.2474], ["Al", "2b", 0, 0.5, 0.1158], ["Ge", "2a", 0, 0, 0.5485], ["Ge", "2a", 0, 0, 0.8256]], "relaxed_in": "r²SCAN", "starting_structure": "a calculated one from the Open Quantum Materials Database"}, "values": {"unscreened_plasma_energy_of_free_electrons_eV": 2.04, "least_unscreened_plasma_energy_over_polarisations_eV": 0.61, "polarisation_of_plasmon_and_onset": "along a", "lowest_plasmon_eV": 10.21, "interband_onset_eV": null, "reflectance_percent": {"450 nm": 45, "550 nm": 43, "633 nm": 42, "650 nm": 43}, "permittivity_at_633_nm": {"ε1": 8.8, "ε2": 15}, "interband_ε2": {"0.5 eV": 6.6, "0.75 eV": 7.1, "1 eV": 12, "1.25 eV": 11, "1.5 eV": 12, "2 eV": 15, "3 eV": 13, "5 eV": 5.4}, "colour_CIELAB": {"L*": 71, "a*": 0, "b*": -2, "C*": 2}, "sunlight_absorbed_by_an_opaque_piece_percent": 59, "daylight_through_a_10_nm_film_percent": 30, "width_of_hyperbolic_range_eV": 0.22, "absorption_of_a_small_sphere_in_water_um2_per_um3": {"400 to 700 nm": 13, "700 to 1350 nm": 4.4}, "mean_interband_ε2_from_800_to_2500_nm": 9.9}, "ground_state": {"method": "r²SCAN", "program": "dft", "energy_above_hull_meV_per_atom": 17, "magnetic_order": "none"}, "notes_on_the_results": {"notes": ["The free electrons' plasma energy is 2.04 eV (2.8 along a, 2.0 along b and 0.6 along c). The plasmon is given for light polarised along a, where the crystal conducts best. That polarisation's ε₁ first rises through zero at 0.60 eV, but with an ε₂ of 7.0 that is too damped to count as a plasmon. The lowest zero that is sharp, or has little loss, is the plasmon at 10.21 eV.", "Up to 8 eV, the mean ε₂ of the transitions between bands has a local peak of 15 at 2.0 eV. For light polarised along a, the ε₂ of the transitions between bands is already over 1 at 0.3 eV, the lowest energy that is looked at, so no onset is given. A clear window, in which it stays under 1 just above the plasmon, is looked for only where the plasmon lies under 5 eV.", "At 633 nm, by axis, ε is 9.9 + 21i along a, 7.8 + 8.2i along b and 8.6 + 16i along c. Depending on the polarisation, it reflects 50% along a, 33% along b and 44% along c, a contrast of 16 points by the unrounded values.", "The absorption of a small sphere of it in water has no strong, clear peak between 0.5 and 5 eV, but rises to 99 μm² per μm³ by 5 eV. The sphere's plasmon needs ε₁ near −3.5 and a small ε₂.", "From 0.3 eV, the lowest energy that is looked at, to 0.52 eV the crystal is hyperbolic: ε₁ is negative for one polarisation and positive for another, and in both larger in size than ε₂. The loss matters least at 0.32 eV, where ε is −52 + 24i along a, −20 + 28i along b and 27 + 6.5i along c. Its upper end is set by the negative ε₁, and just beyond it ε is −6.8 + 7.5i along a."]}, "run_times": {"this_property": ["r²SCAN single point with independent-particle optics (7 atoms, 336 k-points, 84-point k-mesh for the optics, 116 bands, k·p interpolation between the k-points): 1.9 min on 4 vCPUs (AMD EPYC)."]}}